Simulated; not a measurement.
{"formula": "K2Ag2Au", "space_group": "Immm", "property": "Mössbauer parameters", "of": {"nucleus": "197Au"}, "method": {"name": "r²SCAN", "program": "dft", "known_error": "Those of linear gold(I) were 11 to 38% too small, and those of square-planar gold(III) up to 1.9 mm/s off, most of all where the measured one is near zero."}, "notes": ["Spin–orbit coupling is left out, which can move the gradients at and beside Au. In our tests it moved some heavy elements' by next to nothing, and Bi's in Bi₂Se₃ by over half.", "The line was fitted to shifts from −1.47 to +2.45 mm/s, so one outside that range may be further off."], "values": {"sites": {"Au": {"isomer_shift_mm_per_s": null, "quadrupole_splitting_mm_per_s": -2.98, "Vzz_1e21_V_per_m2": -27.0, "asymmetry": 0.5, "Vzz_axis": "along a"}}}, "structure": {"cell": {"a": 4.911, "b": 5.569, "c": 10.282}, "sites": [["K", "4i", 0, 0, 0.3047], ["Ag", "4g", 0, 0.2523, 0], ["Au", "2b", 0, 0.5, 0.5]], "relaxed_in": "r²SCAN", "starting_structure": "a calculated one from the Open Quantum Materials Database"}, "ground_state": {"method": "r²SCAN", "program": "dft", "energy_above_hull_meV_per_atom": 18, "magnetic_order": "none"}, "notes_on_the_results": {"notes": ["The parameters are for atoms at rest. Velocities are for the γ ray of 77.3 keV. The splitting has the sign of eQVzz, for the ground level's tabulated quadrupole moment Q of +547 mb (Stone, IAEA, INDC(NDS)-0833, 2021).", "At Au the isomer shift comes out as +5.10 mm/s.", "By Löwdin's projections in the DFT code, Au's d orbitals hold 9.88 electrons, and dxy + dx²−y² − (dxz + dyz)/2 − dz² is +0.04, with z along the axis of Vzz. These counts move charge from anions to cations, so they compare only between sites with like neighbours, and to about 0.03 electron. A positive imbalance makes Vzz more positive, but uneven p orbitals, which aren't counted, often outweigh it.", "The isomer shift is against a source in Pt, from the density at the nucleus by a straight line that is fitted to the measured shifts of 12 sites. It misses those by nearly a fifth of their range, so the shift isn't given as a value."]}, "run_times": {"this_property": ["r²SCAN single point with electric field gradients (5 atoms, 3,072 k-points): 3.0 min on 4 vCPUs (Intel Xeon).", "r²SCAN single point with electric field gradients on a coarser k-mesh as a check (5 atoms, 1,600 k-points): 37 s on 4 vCPUs (Intel Xeon).", "r²SCAN single point (5 atoms, 600 k-points): 32 s on 4 vCPUs (Intel Xeon).", "Together these used 17 vCPU-minutes."]}}